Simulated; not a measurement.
{"material": "amorphous Zr₆₂B₃₈", "nominal_atomic_percent": {"B": 38.0, "Zr": 62.0}, "how_its_cells_were_made": "The learned potential PET-MAD-S 1.6 cooled 6 melts of about 100 atoms (starting temperature 3700 to 4000 K) at 100 to 110 K/ps, with its pressure corrected to DFT's, to 45% of their starting temperature, and then to 300 K in a few ps. VASP, in r²SCAN at one k-point, without spin, then relaxed each glass's atoms and volume at 0 K. So fast a quench leaves more disorder than a real glass has, and the composition may really crystallise or unmix.", "cell": "Number 4 of 6. One cell's values scatter about the glass's.", "atoms_in_the_cell": {"B": 38, "Zr": 62}, "structure": {"method": "A learned potential's quench, relaxed in r²SCAN by VASP.", "cubic_cell_side_angstrom": 11.823, "positions_angstrom": {"B": [[2.21, 9.48, 8.68], [3.87, 5.75, 10.56], [7.89, 11.04, 7.38], [9.69, 3.42, 6.45], [8.84, 10.61, 11.52], [0.87, 11.28, 5.42], [2.84, 7.89, 1.43], [7.96, 6.59, 8.54], [0.51, 0.26, 0.96], [2.88, 11.04, 8.31], [10.84, 2.9, 9.67], [7.35, 0.93, 4.65], [5.29, 6.09, 11.51], [11.04, 7.42, 4.06], [7.32, 11.16, 0.44], [9.22, 8.87, 11.35], [4.17, 4.31, 5.27], [0.36, 6.18, 9.69], [2.79, 5.3, 4.83], [6.86, 2.59, 9.13], [3.62, 3.01, 9.04], [1.15, 4.52, 5.06], [0.05, 7.11, 8.16], [7.07, 5.95, 7.21], [5.97, 5.21, 1.07], [3.43, 2.04, 10.47], [7.41, 2.07, 3.33], [1.81, 9.22, 0.67], [11.03, 11.75, 5.69], [10.39, 8.98, 3.34], [6.92, 6.68, 5.63], [5.3, 1.48, 6.69], [1.49, 10.8, 1.55], [1.45, 4.07, 1.13], [4.35, 1.01, 2.26], [0.97, 8.59, 7.71], [3.88, 4.78, 9.05], [6.8, 10.66, 8.59]], "Zr": [[11.16, 9.25, 5.82], [5.74, 7.69, 1.56], [4.66, 9.38, 8.36], [7.39, 8.55, 7.16], [11.08, 4.54, 11.41], [5.6, 5.49, 3.58], [8.55, 7.32, 3.97], [1.13, 6.79, 0.14], [11.51, 2.62, 2.01], [2.14, 11.07, 10.77], [11.15, 9.92, 0.7], [2.69, 11.8, 3.7], [8.35, 9.53, 1.87], [5.84, 8.69, 4.42], [9.57, 6.58, 6.76], [5.72, 6.54, 9.2], [2.49, 6.86, 8.67], [5.69, 11.16, 5.97], [7.75, 0.63, 10.2], [8.72, 10.77, 5.16], [0.49, 11.12, 7.92], [6.35, 11.63, 2.82], [2.59, 9.57, 6.09], [6.79, 9.35, 10.69], [10.55, 4.84, 4.59], [3.86, 10.09, 1.75], [1.04, 6.78, 5.83], [5.38, 3.69, 10.65], [2.46, 1.76, 0.8], [0.86, 5.64, 2.87], [7.56, 1.55, 7.02], [8.49, 4.24, 8.56], [3.01, 0.93, 6.52], [10.24, 7.16, 1.48], [5.22, 2.17, 4.52], [7.77, 6.14, 11.61], [11.37, 11.47, 3.27], [10.92, 0.68, 10.82], [5.48, 3.77, 7.45], [5.05, 0.26, 11.73], [0.24, 8.78, 9.97], [8.68, 3.11, 11.26], [9.86, 6.97, 9.82], [2.63, 3.21, 3.57], [9.54, 1.89, 4.46], [1.05, 8.84, 3.08], [5.88, 2.76, 1.62], [11.57, 4.59, 7.93], [7.7, 4.33, 5.31], [2.04, 4.18, 10.48], [10.19, 1.37, 7.84], [8.86, 0.91, 1.48], [1.31, 1.87, 8.95], [2.52, 4.02, 6.98], [3.68, 8.26, 11.06], [4.55, 6.54, 6.37], [9.39, 10.13, 9.08], [3.59, 5.31, 1.18], [4.94, 0.82, 8.88], [0.42, 2.05, 5.59], [3.4, 7.52, 3.76], [8.53, 4.18, 2.27]]}}, "density": {"method": "The volume that VASP's r²SCAN gave after the learned potential's quench.", "known_error": "Against 31 measured amorphous metals it was 3% high on average, and its root-mean-square error in a change was 9%.", "g_per_cm3": 6.1}, "resistivity": {"method": "Calculated by the Kubo–Greenwood formula, in r²SCAN without spin, by our plane-wave PAW DFT code, at 500 eV on a shifted 3×3×3 mesh. The formula's delta function is broadened to a half-width of 0.1 eV at 1/e of its height. The conductivity is averaged over the axes. The structure is VASP's relaxed one, with no thermal motion, so the temperature enters only by the Fermi function. Spin–orbit coupling, localisation beyond the cell, and a real sample's impurities, voids and surfaces are left out.", "known_error": "It narrowly missed our bar on 93 measured amorphous metals with under 40% of Mn, Fe and Co. It was about 10% low on average, and the root-mean-square error of the logarithm was 26% (32% among films), against 53% for one constant. By a split made afterwards, the 71 that are based on transition metals give 21% against 28%, with 83% of clearly different pairs in the right order, where our bar is 85%. All ten that measure over 300 µΩ cm came out at 0.4 to 0.7 of that. Only one of the 93 held nitrogen, and none was a boride or phosphide of an early transition metal.", "cautions": ["Some of these results are doubtful; see the notes after them."], "at_300_k_microohm_cm": 210.0, "at_other_broadenings_microohm_cm": {"0.05 eV": 216.0, "0.2 eV": 204.0, "0.4 eV": 199.0}, "notes_on_the_results": {"cautions": ["In this cell, the program found no broadening at which the conductivity is level at 300 K.", "The ten checked alloys that were calculated at over 200 µΩ cm came out at 0.5 to 1.4 of their measured values, and mostly too low."]}}, "density_of_states": {"method": "Our sums over the same levels, in r²SCAN without spin, by our plane-wave PAW DFT code, each broadened by exp(−x²/s²) with s = 0.15 eV, and counting both spins.", "known_error": "It wasn't checked against measurements. A measured Sommerfeld coefficient is larger than the bare one, by the electrons' coupling to vibrations and spins.", "at_the_fermi_level_per_ev_and_atom": 0.66}, "run_times": ["r²SCAN ground state and Kubo–Greenwood sums in our DFT code (100 atoms): 159 s on 16 vCPUs (AMD EPYC)."]}